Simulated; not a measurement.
{"formula": "Cu6IO8Br", "space_group": "Fm-3m", "property": "orbital make-up of the electronic states", "method": {"name": "r²SCAN, with Löwdin's projections of the states", "program": "our DFT code", "known_error": "In our tests on 61 crystals, our DFT code and VASP agreed within 0.05 eV on a centre and 1 point on a share nine times in ten, but another choice of orbitals often changes a share by 10 to 60% of itself, and typically moves a centre by 0.1 eV, or by 0.3 for an early metal's d and 0.7 for a metal's p."}, "notes": ["Our DFT code projects the states on free atoms' orbitals, made orthogonal by Löwdin's method, and our own script averages over energy, so counts and shares are approximate.", "A shell's centre is the mean energy of the middle 80% of its filled states, over all its element's atoms, and its marks are the means around their 10% and 90% points. Its count includes its share of the bonds, so a formally empty shell has one too.", "What a shell has below the lowest energy that is counted, as in the 2s bands of N, O and F, is left out, so its count can be short.", "Energies are from the valence-band top, and states are counted down to −12 eV. A shell may have gaps between its marks, so its centre is a mean and needn't be a level. Weight in a distant band can pull a mark far out, and the centre too.", "The shares of the highest filled and the lowest empty state are means over any states that are degenerate with them. Those within 0.3 eV can differ, since a flatter band nearby can outweigh that state.", "The rest of the states lies in shells that aren't named, such as most elements' outer s, or in no orbital, as between the atoms. Most metals' empty p shells aren't projected on, so their neighbours' counts and shares take in part of that weight.", "These states are calculated without spin–orbit coupling, which would split Br 4p and I 5p.", "The remaining notes are on the crystal's structure and ground state.", "r²SCAN can choose the wrong magnetic order, or give one to a crystal that really has none."], "caution": "The crystal's structure or ground state is in some doubt; see the notes after the results.", "structure": {"cell": {"a": 9.248}, "sites": [["Cu", "24d", 0, 0.25, 0.25], ["I", "4a", 0, 0, 0], ["Br", "4b", 0.5, 0.5, 0.5], ["O", "32f", 0.141, 0.141, 0.141]], "relaxed_in": "r²SCAN", "starting_structure": "a calculated one, made by putting other elements into a structure from the Materials Project or the Crystallography Open Database and relaxing it with the learned potential PET-OMat"}, "values": {"filled_shells": {"Cu 3d": {"electrons_per_atom": 9.2, "centre_eV": -2.73, "lower_mark_eV": -5.3, "upper_mark_eV": -1.3}, "I 5p": {"electrons_per_atom": 2.4, "centre_eV": -6.6, "lower_mark_eV": -7.9, "upper_mark_eV": -2.6}, "Br 4p": {"electrons_per_atom": 5.7, "centre_eV": -2.36, "lower_mark_eV": -3.8, "upper_mark_eV": -1.0}, "O 2p": {"electrons_per_atom": 5.0, "centre_eV": -4.54, "lower_mark_eV": -7.0, "upper_mark_eV": -1.2}}, "shares_within_0.3_eV_of_the_valence_band_top_percent": {"O 2p": 52, "Cu 3d": 43, "I 5p": 1, "Br 4p": 1, "the rest": 4}, "shares_within_0.3_eV_of_the_conduction_band_bottom_percent": {"Cu 3d": 61, "O 2p": 27, "I 5p": 3, "Br 4p": 1, "the rest": 8}, "shares_of_the_highest_filled_state_percent": {"O 2p": 55, "Cu 3d": 42, "I 5p": 1, "the rest": 3}, "shares_of_the_lowest_empty_state_percent": {"Cu 3d": 66, "O 2p": 20, "I 5p": 3, "Br 4p": 2, "the rest": 9}}, "ground_state": {"method": "r²SCAN", "program": "our DFT code", "energy_above_hull_meV_per_atom": 6, "magnetic_order": "antiferromagnetic"}, "notes_on_the_results": {"notes": ["The remaining notes are on the crystal's structure and ground state.", "In its magnetic order, a distortion shifts atoms by up to 0.06 Å, which is averaged out in the structure that is given.", "Without a U, the gap in r²SCAN of a compound with moments on an open d shell can be several times too narrow."]}, "run_times": {"this_property": ["Our DFT code, r²SCAN single point with density of states (32 atoms, 100 k-points, 486-point k-mesh for the density of states, spin-polarised): 3.9 min on 16 vCPUs (Intel Xeon)."]}}